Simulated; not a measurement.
{"formula": "MnIn2I8", "space_group": "C2/m", "property": "magnetic ordering temperature, exchange couplings and magnons", "method": {"name": "r²SCAN+U+rVV10 (U = 1.7 eV on Mn) fit to collinear orders' energies, with a classical Monte Carlo", "program": "The DFT code and UppASD 6.0.2", "known_error": "On oxides and fluorides with a U it was mostly too low, and came within a quarter of the measured ordering temperature for 7 of 9 in our first test but only 1 of 11 in a second, where it gave 0.1 to 2 times the measured one, and it was far too high for a ferromagnetic iodide."}, "notes": ["These values belong to the calculated collinear order, which may well not be the real one, and another order would have others.", "The couplings are from the energies of collinear orders, with the relaxed crystal held. 10 runs were made, in cells of up to 22 atoms. The k-meshes have 12 to 16 points.", "The model leaves out anisotropy, which can hold a collinear order against a small gain.", "The Curie–Weiss temperature is much rougher than an ordering temperature, and can have the wrong sign where couplings compete.", "A coupling's neighbours are the number of such pairs that an atom of its first site has, on average.", "With the same couplings, quantum spins S would have mean-field and Curie–Weiss temperatures (S + 1)/S times as large as these classical ones.", "With a U the couplings and magnons may still be too strong. Classical spins order too low, which can hide that in the temperature.", "The values leave out spin–orbit coupling.", "The remaining notes are on the crystal's structure and ground state.", "In our tests on five chlorides and bromides, the gap in r²SCAN with a U was up to 1.5 eV too narrow.", "With spin–orbit coupling a gap in r²SCAN+U+rVV10 is usually too narrow, so it needn't be nearer the real one than the gap without.", "r²SCAN+U+rVV10 can choose the wrong magnetic order, or give one to a crystal that really has none."], "caution": "Some of these results are doubtful; see the notes after them.", "values": {"neel_temperature_K": null, "mean_field_temperature_K": null, "curie_weiss_temperature_K": -2.5, "model_keeps_the_order": false, "magnon_bandwidth_meV": null, "mean_spins_with_what_they_induce_μB": {"Mn": 5.0}, "chief_couplings": [{"pair": "Mn–Mn", "distance_Å": 7.03, "neighbours": 2, "spins": "opposed", "J_meV": -0.1}, {"pair": "Mn–Mn", "distance_Å": 8.57, "neighbours": 2, "spins": "parallel", "J_meV": -0.07}, {"pair": "Mn–Mn", "distance_Å": 8.62, "neighbours": 4, "spins": "opposed", "J_meV": -0.07}]}, "structure": {"cell": {"a": 14.959, "b": 8.572, "c": 7.031, "beta": 91.49}, "sites": [["Mn", "2a", 0, 0, 0], ["In", "4i", 0.1722, 0, 0.6041], ["I", "4i", 0.1747, 0, 0.2148], ["I", "4i", 0.3433, 0, 0.7289], ["I", "8j", 0.0744, 0.2414, 0.759]], "relaxed_in": "r²SCAN+U+rVV10 (U = 1.7 eV on Mn)", "starting_structure": "a calculated one from the Alexandria database"}, "ground_state": {"method": "r²SCAN+U+rVV10", "program": "dft", "energy_above_hull_meV_per_atom": 32, "magnetic_order": "antiferromagnetic", "kind_of_order_is_decided_in_this_method": false}, "notes_on_the_results": {"notes": ["They are fitted to E = −Σ J e·e over pairs of unit vectors, so a positive J favours parallel spins. There are 3 couplings, out to 8.6 Å, which take in those of longer bonds. The fit misses the energies by 0.01 meV per spin, where those energies span 0.50 meV per spin.", "All of one atom's couplings add up to: Mn +0.35 meV. In such a sum each counts as positive where it favours this order. In the model, parallel spins lie 0.49 meV per spin above this order, with the structure held.", "Cooled in UppASD, the model ends in a spiral or canted state, 0.03 meV per spin below this order. That gain is 15.8% of the cooled state's energy. In that state the Mn–Mn pairs at 8.57 Å that are parallel in this order have a mean cosine of −0.50, and the Mn–Mn pairs at 8.62 Å that are opposed in this order have a mean cosine of −0.50.", "In a classical Monte Carlo (UppASD) the cooled state orders at 0.93 K, against 1.6 K in mean field. Since that state isn't the collinear order that was calculated, neither of its temperatures is given as a value.", "The remaining notes are on the crystal's structure and ground state.", "The crystal's relaxation moved far from the starting structure.", "Another structure of this formula, one from Alexandria in space group C2/c, lies 8 meV per atom below the crystal.", "The magnetic order is undecided, since the lowest states are too close to rank with confidence. The spins lie 7.0 Å or more apart and hardly couple, so they would be paramagnetic at all but the lowest temperatures.", "The ground state's band edges weren't searched for again with spin–orbit coupling, so its gap with that may be too wide."]}, "run_times": {"this_property": ["r²SCAN+U+rVV10 single point, 10 runs (22 atoms, spin-polarised): from 11 s to 38 s (both of those: 12 k-points) on 16 vCPUs (Intel Xeon), summing to 2.9 min.", "UppASD, classical Heisenberg Monte Carlo temperature scan with the model's ground state (2 spins and 8 couplings per cell, supercells of some thousands of spins): 20 s on 16 vCPUs (Intel Xeon).", "Together these used 52 vCPU-minutes."]}}